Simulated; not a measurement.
{"formula": "Mg5Ni6Sn", "space_group": "Cmmm", "property": "Bader charges", "method": {"name": "r²SCAN, with Bader's analysis of the density", "program": "our DFT code", "known_error": "In our tests on over 100 crystals, our DFT code's and VASP's mean charges of an element differed by 0.01 e in the median, and by about 0.3 e at most, in perchlorates, where our DFT code's match a calculation with all the electrons."}, "notes": ["Sites are numbered by element in the order of the structure's list, and are given only where an element's atoms differ by 0.05 e or more.", "A Bader charge is not an oxidation state: in a salt it's usually smaller, and in an alloy it also counts how the atoms share the space.", "Our own script averages the atoms' charges, and gives any maximum of the density on a bond between two like atoms of a non-metal or metalloid to those atoms.", "Electrons between the atoms, as in an electride, count as an atom's unless the density has a maximum there.", "The values leave out spin–orbit coupling."], "caution": "The crystal's structure or ground state is in some doubt; see the notes after the results.", "structure": {"cell": {"a": 4.287, "b": 12.868, "c": 6.075}, "sites": [["Mg", "2a", 0, 0, 0], ["Mg", "4i", 0, 0.3323, 0], ["Mg", "4j", 0, 0.3306, 0.5], ["Ni", "4l", 0, 0.5, 0.2517], ["Ni", "8n", 0, 0.1653, 0.2512], ["Sn", "2d", 0, 0, 0.5]], "relaxed_in": "r²SCAN", "starting_structure": "a calculated one from the Alexandria database"}, "values": {"mean_charges_e": {"Mg": 1.57, "Ni": -1.29, "Sn": -0.08}, "charges_of_unlike_sites_e": {"Ni1": -1.13, "Ni2": -1.38}, "mean_basin_volumes_Å3": {"Mg": 5.4, "Ni": 20.3, "Sn": 19.2}}, "ground_state": {"method": "r²SCAN", "program": "our DFT code", "energy_above_hull_meV_per_atom": 54, "magnetic_order": "ferromagnetic", "kind_of_order_is_decided_in_this_method": false}, "notes_on_the_results": {"notes": ["The remaining notes are on the crystal's structure and ground state.", "The magnetic order is undecided, since the lowest states are too close to rank with confidence. DFT often gives a metal weak moments that the real one lacks, so this one's may not be real."]}, "run_times": {"this_property": ["Our DFT code, r²SCAN single point with Bader charges (12 atoms, 540 k-points, spin-polarised): 47 s on 16 vCPUs (AMD EPYC)."]}}